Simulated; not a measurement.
{"material": "P6₃/mmc Ti(10-10) on Im-3m Cr(100)", "family": "joints between two conductors", "design": {"substrate": "Cr", "film": "Ti", "fit": 1}, "method": "One abrupt interface between two stoichiometric slabs in vacuum, at 0 K, with the film strained to the substrate. Indices are on the axes of each space group's standard setting. Each crystal was relaxed beforehand in r²SCAN+rVV10 in VASP. The learned potential PET-MAD ranked its faces and endings, and with D3 chose the arrangement, and but for magnetic metals and some other magnets set the film's thinning and inner displacements and each slab's far face, which DFT holds as they are. r²SCAN+rVV10 in our DFT code (PAW, 480 eV, dipole correction) relaxed up to 6 Å on each side of the interface, and the same atoms of each slab alone, for up to three pairs of endings. The values are those of the pair with the highest work of separation less the cost of its two cuts, which is the potential's less what the bare slabs gain in DFT.", "check_against_measurements": {"summary": "The works were compared with published values for 30 pairs. The 6 pairs of solid elements, whose values rest on estimated surface energies, were 0.27 J/m² off (root mean square), but the 24 of a metal on a carbide, nitride or boride, mostly measured as liquid drops and then raised by 28% (the median by which the solid metals' calculated surface energies exceed their liquids' measured surface tensions), were 1.3 J/m² too high on average, and their differences hardly beat predicting none (1.15 against 1.26 J/m²). The work functions of 41 faces, nearly all of elements, were 0.31 eV off, and 0.11 eV too low on average. Works between other compounds, and the distance, are unchecked. About a fifth of the library was added after this comparison: most of its magnets, ordered alloys and semimetals, every crystal of over 24 atoms, and those with Pr, Nd or a noble gas.", "properties": {"work of separation": {"bar": "missed, with an error in a change of 1.18 J/m², against a bar of 0.45 and 1.44 for predicting no change", "least_change_taken_as_resolved": "1.45 J/m²"}, "contact potential": {"bar": "missed, with an error in a change of 0.41 eV, against a bar of 0.30 and 0.82 for predicting no change", "least_change_taken_as_resolved": "0.45 eV"}}}, "warnings": ["r²SCAN makes chromium's moments several times too large, and its real order is a spin-density wave, so these values needn't be real chromium's.", "Chromium's calculated lattice constant is 2.3% over the measured one, so the strains aren't real chromium's.", "Nothing tests how far the two crystals would react in time, or whether this interface could be grown. Other faces, endings or oxygen contents can give very different values."], "caution": "Some of these results are doubtful; see the notes after them.", "substrate": {"formula": "Cr", "space_group": "Im-3m", "lattice_lengths_A": [2.951, 2.951, 2.951], "face": "(100)", "cells_in_the_ending": 1, "outer_planes_before_relaxing": "Cr, Cr at 1.5 Å, Cr at 3.0 Å", "space_group_note": "The group is that without the spins. The cell was relaxed in a magnetic order of lower symmetry.", "bare_work_function_eV": 3.83}, "film": {"formula": "Ti", "space_group": "P6_3/mmc", "lattice_lengths_A": [2.93, 2.93, 4.638], "face": "(10-10)", "cells_in_the_ending": 1, "outer_planes_before_relaxing": "Ti, Ti at 0.8 Å, Ti at 2.5 Å", "note": "The lattice lengths are the unstrained crystal's, and the bare levels the strained film's.", "bare_work_function_eV": 3.83}, "fit": "2 cells of Ti(10-10) on 3 of Cr(100), with [1-210] along [010], in 26.1 Å² and 44 atoms; the film is strained by +0.7% and −4.6% in the plane and +2.2% along its normal", "values": {"work_of_separation_J_per_m2": 4.15, "shortest_distance_across_A": 2.5, "contact_potential_eV": -0.0}, "standard_errors": {}, "definitions": {"work_of_separation_J_per_m2": "The energy to part the interface into two relaxed slabs, with the film still strained.", "shortest_distance_across_A": "The shortest distance between an atom of the substrate and one of the film.", "contact_potential_eV": "The film's work function less the substrate's, on the bare faces that join."}, "search": ["the learned potential PET-MAD, with D3's dispersion, relaxed 32 placings, and has a work of separation of 4.92 J/m² for this one", "Cr ends, before relaxing and in one cell of its face, in Cr, Cr at 1.5 Å, Cr at 3.0 Å", "Ti ends, before relaxing and in one cell of its face, in Ti, Ti at 0.8 Å, Ti at 2.5 Å", "the potential has no spin, and was given V in place of Cr", "in the search, magnetic Cr kept its bulk's structure throughout"], "other_endings": [], "bonding": "shortest distance across 2.50 Å (Ti–Cr, the film's atom first); contacts within 1.17 times their covalent radii and 0.7 Å of both atoms' shortest: Ti–Cr 61.3 per nm² at 2.50–3.49 Å", "magnetism": ["bulk Cr is antiferromagnetic, with 2.7 µB on Cr, which came lowest from 3 collinear starts in VASP's r²SCAN before it was relaxed, by 293 meV for each magnetic atom; longer and non-collinear orders weren't tried, and the real crystal's may differ", "in our DFT code's spheres, which differ from VASP's, its magnetic atoms nearest the interface have 2.3 to 2.5 µB on Cr, against 3.3 µB on Cr at the bare face; inside the slab they have 2.5 µB on Cr", "Cr's cells are counted as magnetic ones, and its slab's moments needn't cancel", "with spins started as in the bulk, the joined cell has −1.9 µB, and its parts 0.0"], "moments_of_the_structures_atoms_bohr_magnetons": [-3.28, 2.65, -2.47, 2.51, -2.46, 2.5, -2.45, 2.52, -3.28, 2.65, -2.47, 2.51, -2.45, 2.49, -2.31, 2.33, -3.28, 2.65, -2.47, 2.51, -2.46, 2.49, -2.45, 2.33, 0.53, 0.33, 0.02, -0.1, 0.05, 0.04, -0.18, 0.14, 0.11, -0.42, 0.53, 0.33, -0.0, -0.1, 0.07, 0.04, -0.18, 0.14, -0.83, -0.42], "structure": {"cell_A": [[2.951, 0.0, 0.0], [0.0, 8.852, 0.0], [0.0, 0.0, 38.4]], "symbols": "Cr Cr Cr Cr Cr Cr Cr Cr Cr Cr Cr Cr Cr Cr Cr Cr Cr Cr Cr Cr Cr Cr Cr Cr Ti Ti Ti Ti Ti Ti Ti Ti Ti Ti Ti Ti Ti Ti Ti Ti Ti Ti Ti Ti", "substrate_atoms": 24, "positions_from_the_learned_potential_A": [[1.48, 1.48, 7.7], [0.0, 0.0, 9.17], [1.48, 1.48, 10.65], [0.0, 0.0, 12.12], [1.48, 1.48, 13.6], [0.0, 0.0, 15.07], [1.48, 1.48, 16.55], [0.0, 0.0, 18.03], [1.48, 4.43, 7.7], [0.0, 2.95, 9.17], [1.48, 4.43, 10.65], [0.0, 2.95, 12.12], [1.48, 4.43, 13.6], [0.0, 2.95, 15.07], [1.48, 4.43, 16.55], [0.0, 2.95, 18.03], [1.48, 7.38, 7.7], [0.0, 5.9, 9.17], [1.48, 7.38, 10.65], [0.0, 5.9, 12.12], [1.48, 7.38, 13.6], [0.0, 5.9, 15.07], [1.48, 7.38, 16.55], [0.0, 5.9, 18.03], [2.76, 8.84, 30.7], [1.29, 2.2, 29.8], [1.3, 8.85, 28.22], [2.78, 2.21, 27.3], [2.79, 8.85, 25.67], [1.31, 2.21, 24.73], [1.3, 0.01, 23.19], [2.82, 2.37, 22.05], [2.67, 0.0, 20.9], [1.3, 1.78, 19.64], [2.76, 4.42, 30.7], [1.29, 6.63, 29.8], [1.3, 4.42, 28.22], [2.78, 6.64, 27.3], [2.79, 4.42, 25.67], [1.31, 6.63, 24.73], [1.28, 4.43, 23.05], [2.82, 6.5, 22.06], [1.9, 4.43, 20.11], [1.3, 7.07, 19.65]], "relaxed_positions_A": [[1.48, 1.48, 7.7], [0.0, 0.0, 9.17], [1.48, 1.48, 10.65], [0.0, 0.0, 12.12], [1.47, 1.47, 13.6], [-0.01, -0.0, 15.08], [1.46, 1.48, 16.57], [-0.03, -0.0, 18.04], [1.48, 4.43, 7.7], [0.0, 2.95, 9.17], [1.48, 4.43, 10.65], [0.0, 2.95, 12.12], [1.47, 4.43, 13.6], [-0.0, 2.95, 15.06], [1.48, 4.43, 16.55], [-0.0, 3.01, 17.97], [1.48, 7.38, 7.7], [0.0, 5.9, 9.17], [1.48, 7.38, 10.65], [0.0, 5.9, 12.12], [1.47, 7.38, 13.6], [-0.0, 5.9, 15.06], [1.46, 7.37, 16.57], [-0.0, 5.84, 17.97], [2.79, 8.85, 30.86], [1.32, 2.21, 29.96], [1.33, 8.85, 28.38], [2.81, 2.22, 27.46], [2.82, 8.85, 25.83], [1.34, 2.21, 24.88], [1.35, 0.0, 23.33], [2.83, 2.36, 22.13], [2.81, -0.0, 21.05], [1.38, 1.73, 19.61], [2.79, 4.42, 30.86], [1.32, 6.63, 29.96], [1.33, 4.43, 28.38], [2.81, 6.64, 27.46], [2.82, 4.43, 25.83], [1.34, 6.64, 24.88], [1.32, 4.43, 23.18], [2.83, 6.49, 22.14], [1.68, 4.43, 20.03], [1.38, 7.12, 19.62]], "largest_force_eV_per_A": 0.064}, "notes_on_the_results": {"warnings": ["The joined cell has rearranged, moving an atom of Ti in Ti by 1.3 Å, and another search could end elsewhere."]}, "run_times": ["structure search with the learned potential PET-MAD and D3 (44 atoms): 77 s on 16 vCPUs (Intel Xeon).", "r²SCAN+rVV10 relaxation of a slab in our DFT code, 3 runs (20 to 44 atoms): 21 to 455 s each on 16 vCPUs (AMD EPYC).", "r²SCAN+rVV10 single point of a slab in our DFT code, 3 runs (20 to 44 atoms): 37 to 321 s each on 16 vCPUs (AMD EPYC, Intel Xeon)."]}